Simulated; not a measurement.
{"formula": "NaBr", "space_group": "Fm-3m", "property": "relaxed structure and ground state", "method": {"name": "vdW-DF3-opt2", "program": "VASP 6.6.1", "in_general": "The crystal is relaxed with density functional theory in VASP, a plane-wave PAW code, using vdW-DF3-opt2, a nonlocal van der Waals functional, with spin. DFT starts from a learned potential's guess (PET-MAD or PET-OMat) where that lies near the starting structure, and from the starting structure too where the guess goes far. A few collinear magnetic orders are tried wherever a moment survives, and the relaxation keeps the starting symmetry unless such an order lowers it. All this is at 0 K, for perfectly ordered crystals, without zero-point energy, spin–orbit coupling or a Hubbard U. VASP gives the energies, forces and stresses, and our own optimiser moves the atoms and the cell, with the stress corrected for the finite cutoff."}, "values": {"volume_Å3_per_atom": 25.95, "density_g_per_cm3": 3.29, "formation_energy_eV_per_atom": -1.615, "band_gap_eV": 4.07, "least_direct_gap_eV": 4.07, "magnetic_order": "none"}, "structure": {"cell": {"a": 5.921}, "sites": [["Na", "4a", 0, 0, 0], ["Br", "4b", 0.5, 0.5, 0.5]], "relaxed_in": "vdW-DF3-opt2", "starting_structure": "a measured one from the Crystallography Open Database", "before_relaxation": {"space_group": "Fm-3m", "cell": {"a": 5.974}, "sites": [["Na", "4a", 0, 0, 0], ["Br", "4b", 0.5, 0.5, 0.5]]}}, "measured": ["Measured at 305 K: a = 5.974 Å (Deshpande, Acta Crystallographica, 1961; COD 9007464). The relaxed volume is 2.6% smaller."], "notes_on_the_results": {"notes": ["Relaxed NaBr: space group Fm-3m, 2 atoms in the primitive cell, 25.95 Å³ per atom, 3.29 g/cm³", "Neighbours: Na has 6 Br at 2.96 Å [NaBr₆ octahedron]. Br has 6 Na at 2.96 Å.", "Formation energy: −1.615 eV per atom, from bcc Na (space group Im-3m) and solid Br₂ (space group Cmce).", "Magnetism: no moments survive from a start with parallel spins.", "Band gap (vdW-DF3-opt2): 4.07 eV, direct, at Γ."]}, "run_times": {"this_calculation": ["VASP, vdW-DF3-opt2 single point, 2 runs (2 atoms): 6 s (7×7×7 k-mesh) and 7 s (5×5×5 k-mesh, spin-polarised, light settings) on 16 vCPUs (AMD EPYC).", "The learned potential PET-OMat, finite-difference Hessian to precondition DFT's relaxation (2 atoms): 10 s on 4 vCPUs (AMD EPYC).", "VASP, vdW-DF3-opt2 relaxation (2 atoms, 5×5×5 k-mesh, 3 steps): 19 s on 16 vCPUs (AMD EPYC).", "VASP, vdW-DF3-opt2 single point with band energies (2 atoms, 6×6×6 k-mesh, bands at 47 k-points): 12 s on 16 vCPUs (AMD EPYC).", "Together these used 12 vCPU-minutes."]}}